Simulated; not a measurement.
{"formula": "Sc8CoPd2", "space_group": "C2/m", "property": "Bader charges", "method": {"name": "r²SCAN, with Bader's analysis of the density", "program": "our DFT code", "known_error": "In our tests on over 100 crystals, our DFT code's and VASP's mean charges of an element differed by 0.01 e in the median, and by about 0.3 e at most, in perchlorates, where our DFT code's match a calculation with all the electrons."}, "notes": ["Sites are numbered by element in the order of the structure's list, and are given only where an element's atoms differ by 0.05 e or more.", "A Bader charge is not an oxidation state: in a salt it's usually smaller, and in an alloy it also counts how the atoms share the space.", "Our own script averages the atoms' charges, and gives any maximum of the density on a bond between two like atoms of a non-metal or metalloid to those atoms.", "Electrons between the atoms, as in an electride, count as an atom's unless the density has a maximum there.", "The remaining notes are on the crystal's structure and ground state.", "r²SCAN puts the magnetic metals Cr, Fe and Co too low in energy beside many of their compounds, so one that has been made can seem unstable, most of all where that element is among its competing phases.", "r²SCAN can give a metal moments that are too large, or that the real one lacks, and can choose the wrong order."], "values": {"mean_charges_e": {"Sc": 1.24, "Co": -3.52, "Pd": -3.21}, "charges_of_unlike_sites_e": {"Sc1": 1.15, "Sc2": 1.32, "Sc3": 1.26, "Sc4": 1.24}, "mean_basin_volumes_Å3": {"Sc": 14.1, "Co": 37.8, "Pd": 37.4}}, "structure": {"cell": {"a": 15.828, "b": 4.762, "c": 6.327, "beta": 109.19}, "sites": [["Sc", "4i", 0.0951, 0, 0.4368], ["Sc", "4i", 0.1632, 0, 0.9616], ["Sc", "4i", 0.3031, 0, 0.7045], ["Sc", "4i", 0.4717, 0, 0.2071], ["Co", "2a", 0, 0, 0], ["Pd", "4i", 0.3181, 0, 0.3042]], "relaxed_in": "r²SCAN", "starting_structure": "a calculated one from the Alexandria database"}, "ground_state": {"method": "r²SCAN", "program": "our DFT code", "energy_above_hull_meV_per_atom": 20, "magnetic_order": "ferrimagnetic"}, "run_times": {"this_property": ["Our DFT code, r²SCAN single point with Bader charges (11 atoms, 576 k-points, spin-polarised): 2.0 min on 16 vCPUs (AMD EPYC)."]}}